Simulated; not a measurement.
{"formula": "Sn7GeO16", "space_group": "Immm", "property": "surface energy and band edges", "of": {"face": "(0 1 0)", "termination": "4 O, with Sn7GeO8 at 1.28 Å beneath it as cut"}, "method": {"name": "r²SCAN on a slab, with HSE06 for the band edges that are marked so", "program": "dft", "known_error": "In our tests on ten faces, ionisation energies were on average 0.4 eV off in HSE06 and 0.8 in r²SCAN, and up to 1.1 and 1.7 too low (MgO), and seven faces' affinities 0.3 and 0.4 eV off on average, and up to 0.9 and 1.2; the surface energy is untested."}, "notes": ["The band edges are the crystal's own, and leave out the face's states in the gap.", "The cut breaks 9.5 Sn–O (2.04 to 2.09 Å) bonds per nm², for the two new faces together.", "The slab is bare and stoichiometric. A learned potential (PET-OMat) chose its cut and starting positions, from which r²SCAN relaxed it, with its middle held. A reconstruction may have been missed.", "The values leave out spin–orbit coupling.", "The remaining notes are on the crystal's structure and ground state.", "The gap of an oxide of Zn, Cd, In or tetravalent Sn in r²SCAN is often half the real one."], "caution": "Some of these results are doubtful; see the notes after them.", "structure": {"cell": {"a": 6.671, "b": 6.682, "c": 12.634}, "sites": [["Sn", "2a", 0, 0, 0], ["Sn", "4i", 0, 0, 0.2544], ["Sn", "4j", 0.5, 0, 0.1233], ["Sn", "4j", 0.5, 0, 0.3765], ["Ge", "2c", 0.5, 0.5, 0], ["O", "4e", 0.3035, 0, 0], ["O", "4f", 0.2051, 0.5, 0], ["O", "8l", 0, 0.1872, 0.3849], ["O", "8l", 0, 0.1944, 0.1268], ["O", "8m", 0.3064, 0, 0.2491]], "relaxed_in": "r²SCAN", "starting_structure": "an ordered model of a disordered alloy, made by putting other elements into a structure from the Materials Project or the Crystallography Open Database and relaxing it with the learned potential PET-OMat", "slab": {"atoms": 144, "thickness_A": 20.0, "surface_cell": {"a": 6.67, "b": 12.63, "gamma": 90.0}}}, "values": {"surface_energy_J_per_m2": 1.3, "ionisation_energy_eV": 8.03, "electron_affinity_eV": 6.28, "ionisation_energy_hse06_eV": 8.97, "electron_affinity_hse06_eV": 6.13, "gap_at_face_eV": 1.33, "filled_surface_states_above_valence_top_eV": 0.41, "tensile_surface_stress_averaged_over_directions_N_per_m": 0.7, "outer_atoms_move_out_from_slab_middle_A": {"O": 0.04}}, "ground_state": {"method": "r²SCAN", "program": "dft", "energy_above_hull_meV_per_atom": 20, "magnetic_order": "none"}, "notes_on_the_results": {"notes": ["The surface stress isn't converged with thickness: a thinner slab gives 1.3 N/m."]}, "run_times": {"this_property": ["The learned potential PET-OMat, first guess at the structure, which DFT may not use (24 atoms): 9 s on 4 vCPUs (Intel Xeon).", "The learned potential PET-OMat, screening and relaxations of candidate slabs, 4 runs: from 84 s (at most 128 atoms, 1 face) to 6.2 min (at most 128 atoms, 13 faces) on 16 vCPUs, summing to 12 min.", "r²SCAN relaxation in a fixed cell, 6 runs (cell with vacuum): from 34 s (72 atoms, 9 k-points, 5 steps) to 92 s (144 atoms, 6 k-points, 6 steps) on 16 vCPUs (AMD EPYC), summing to 6.5 min.", "r²SCAN single point, 8 runs (cell with vacuum): from 13 s (72 atoms, 4 k-points) to 62 s (144 atoms, 6 k-points) on 16 vCPUs (AMD EPYC), summing to 5.3 min.", "r²SCAN single point, 5 runs: from 11 s (24 atoms, 54 k-points) to 54 s (96 atoms, 2 k-points, cell with vacuum) on 4 vCPUs (AMD EPYC), summing to 2.4 min.", "r²SCAN single point with band energies, 3 runs (cell with vacuum): from 1.9 min (120 atoms, 9 k-points, bands at 13 k-points) to 2.2 min (144 atoms, 6 k-points, bands at 14 k-points) on 16 vCPUs (AMD EPYC), summing to 6.2 min.", "r²SCAN single point with band energies, 2 runs (24 atoms, bands at 1 k-point): 9 s (32 k-points) and 9 s (3×3×3 k-mesh) on 4 vCPUs (AMD EPYC).", "HSE06 single point (24 atoms, 32 k-points): 17 s on 16 vCPUs (AMD EPYC).", "HSE06 single point, 3 runs (cell with vacuum): from 12 min (72 atoms, 4 k-points) to 25 min (96 atoms, 2 k-points) on 16 vCPUs (AMD EPYC), summing to 62 min.", "Together these used 25 vCPU-hours.", "These runs were for 3 cuts of its faces together."]}}